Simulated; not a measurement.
{"case": "Co in place of Ni at the interface of NiGe(001) on Ge(001)", "method": "The results below are calculated by density functional theory, and not measured. Each follows the name of its functional. The learned potential PET-MAD relaxed 252 starting structures. From its lowest, r²SCAN in our DFT code (PAW, 500 eV, Gaussian smearing of 0.1 eV) relaxed 23 to 0.02 eV/Å on a shifted 3×2 k-mesh, and gave the listed sites' values on 5×4. The slab has a dipole correction. Its two ends are held, at the distance that PET-MAD's relaxation or else the clean cell gave, unless r²SCAN's stress across it was over 0.3 GPa and so reset that. HSE06, also in our DFT code, ran on the whole cell at r²SCAN's structures. Its value is its difference from r²SCAN on 2×2, added to r²SCAN's. Taking that on 2×2 with another shift instead moves the energies and shifts that are given by up to 0.01 eV. For 2 of HSE06's sites our DFT code warned that a state with a gap or unpaired electrons might lie lower, which wasn't pursued. Band edges are the bulk crystal's in the same functional, placed in the cell by the potential at its atoms. A site has spin only where a moment is given. Nothing has spin–orbit coupling.", "check_against_measurements": "This method failed its check against measurements: r²SCAN missed 14 segregation and partition energies at silicides and germanides by 0.46 eV (root mean square), against 0.28 eV for guessing zero, though nearly all of those rest on one study each and about half weren't at equilibrium. Its shifts at the lowest site missed 22 measured changes in the effective barrier, mostly at unknown densities of dopant, by 0.26 eV, against 0.29 eV for guessing no change, and had the right sign for only 11 of the 15 that were 0.1 eV or more. No measurement tested the segregation energy from the semiconductor's interior, which site is lowest, the barriers themselves, or any value in HSE06 or at the lower density.", "numerical_checks": "In 24 cases at contacts, r²SCAN single points in VASP came within 0.08 eV of our DFT code's for one segregation energy each and any shift, and a finer k-mesh moved those by up to 0.04 eV. A longer search found no lower site for that energy but for a form of Se in Si that only a dense sheet can take. A slab thinner by a fifth moved four dopants' energies at one contact by up to 0.07 eV from the semiconductor's interior and 0.13 eV from the metal's.", "limits": "This is one ordered interface at 0 K, with one dopant atom in each cell. It has no steps, dislocations, vacancies, clusters or second phases, which can dominate a real sample, and nothing tests whether so much of the dopant would dissolve.", "interface": "Calculated figures here are r²SCAN's, unless another method is named. NiGe (MnP type, space group Pnma, with a = 5.31, b = 3.45 and c = 5.80 Å before straining) is laid with its (001) face on Ge(001), and its [2 1 0] direction along the semiconductor's [0 1 0]. The semiconductor has r²SCAN's own lattice, and the contact is strained to fit it, by +1.7% along that direction and +3.8% across it, with a shear strain of 0.8%. That leaves it under a mean tension of 3.8 GPa, which a relaxed film lacks. That stress lowers a dopant's energy inside the contact by about 0.12 eV for each 5 Å³ that it adds, and does the opposite for one that shrinks the crystal. This orientation was picked because it fits a small cell, and needn't be the one in which a real film grows. The Ge ends in a plane of 5 Ge (a whole one has 6), with 1 bond between those atoms. The next plane has 1 Ni, and the one over it 1 Ge. At the interface, 1 Ni lies off the contact's own sites, and is counted with it. The bonds from the semiconductor to the contact, up to 1.2 times the sum of the covalent radii, are 7 Ge–Ni of 2.35 to 2.53 Å and 5 Ge–Ge of 2.43 to 2.80 Å. The slab has 30 Å of the semiconductor under 17 Å of the contact. The contact's far face is held on the strained crystal's sites, and is bare. Hydrogen closes every bond of the semiconductor's far face. In r²SCAN the Fermi level lies in or close to the valence band, so carriers bend the bands, by 0.06 eV between a depth of 8 Å and where the barrier is read. A test of whether the clean slab would keep a magnetic moment gave no result. The learned potential PET-MAD searched over where each crystal ends and how the two lie, with single atoms of Ni and Ge added or removed, and r²SCAN relaxed 10 of its lowest structures. The lowest of those was taken. Short anneals with that potential then found no lower arrangement of the same atoms. The search may have missed a lower structure, and kept only abrupt ones, so any mixing or further reaction of the two crystals is left out. The structure wasn't compared with a measured one.", "definitions": "The segregation energy is that of the cell with Co on the lowest site found at the interface, less that with it on the lowest found in one side's interior, both in place of Ni. It is negative where the dopant prefers the interface, which reaches from about 3.7 Å under the boundary to 3.6 Å over it. The boundary is the height at which Ge, below, meets NiGe. The energies in sites count from that lowest site at the interface. Every cell is neutral and has one dopant, so in an interior too the dopants form a sheet. Its carriers can pass to the other side, 1 to 2 nm away, so that reference isn't a bulk crystal's at a set Fermi level. The shift is the doped cell's barrier for electrons less the clean cell's, from the electrostatic potential at the deep atoms of each side, so that it includes any band bending in the first 1 to 2 nm. The barrier for holes changes by as much the other way. A barrier lies between the Fermi level and a band edge of bulk Ge, and is negative where the Fermi level is in that band. Co was also tried in place of Ge or as an interstitial, with DFT only where the potential put that near the lowest. Sites that replace different atoms are compared at the chemical potentials that the crystals Ge and NiGe set.", "warnings": ["In r²SCAN the fit leaves NiGe under a mean tension of 3.8 GPa, which can move a misfitting dopant's energy there by tenths of an eV from a relaxed film's.", "There is no value at a lower density, so how far the results are from a lone dopant's is untested.", "Some of these results are doubtful; see the notes after them."], "dopant_density_in_1e14_per_cm2": 1.03, "segregation_energy_eV": {"from the interior of NiGe": {"r2SCAN": -0.07, "HSE06": null}}, "electron_barrier_shift_eV": {"r2SCAN": 0.0, "HSE06": null}, "lowest_site_at_the_interface": {"relaxed_in": "r2SCAN", "place": "the fifth atomic layer of NiGe", "sort": "in place of Ni", "height_over_the_boundary_A": 2.4, "neighbours": "6 Ge at 2.33 to 2.50 Å and 2 Ni at 2.70 to 2.72 Å", "replaces_atom": 146, "moment_muB": {"r2SCAN": 0.5}}, "barriers_eV": {"r2SCAN": {"clean": {"for electrons": 0.38, "for holes": -0.03}, "doped": {"for electrons": 0.38, "for holes": -0.03}}, "HSE06": {"clean": {"for electrons": 0.73, "for holes": 0.01}}}, "over_all_sorts_of_site_in_r2SCAN": {"lowest_sort": {"at the interface": "in place of Ni", "inside Ge": "in place of Ge", "inside NiGe": "in place of Ni"}, "segregation_energy_eV": {"from the interior of Ge": -1.92, "from the interior of NiGe": -0.07}, "electron_barrier_shift_eV": 0.0}, "sites": [{"relaxed_in": "r2SCAN", "place": "the interior of Ge", "sort": "in place of Ge", "height_over_the_boundary_A": -15.8, "neighbours": "4 Ge at 2.32 Å", "replaces_atom": 58, "moment_muB": {"r2SCAN": 1.0}, "counts_as_the_interface": false, "energy_eV": {"r2SCAN": 1.92}}, {"relaxed_in": "r2SCAN", "place": "the fourth atomic layer of NiGe", "sort": "in place of Ni", "height_over_the_boundary_A": 2.0, "neighbours": "6 Ge at 2.33 to 2.45 Å and 2 Ni at 2.66 to 2.68 Å", "replaces_atom": 145, "counts_as_the_interface": true, "energy_eV": {"r2SCAN": 0.12, "HSE06": null}, "electron_barrier_shift_eV": {"r2SCAN": 0.0, "HSE06": 0.01}}, {"relaxed_in": "r2SCAN", "place": "the fourth atomic layer of NiGe", "sort": "in place of Ni", "height_over_the_boundary_A": 2.0, "neighbours": "6 Ge at 2.31 to 2.41 Å and 2 Ni at 2.63 to 2.82 Å", "replaces_atom": 161, "counts_as_the_interface": true, "energy_eV": {"r2SCAN": 0.17}, "electron_barrier_shift_eV": {"r2SCAN": 0.0}}, {"relaxed_in": "r2SCAN", "place": "the fifth atomic layer of NiGe", "sort": "in place of Ni", "height_over_the_boundary_A": 2.4, "neighbours": "6 Ge at 2.33 to 2.50 Å and 2 Ni at 2.70 to 2.72 Å", "replaces_atom": 146, "moment_muB": {"r2SCAN": 0.5}, "counts_as_the_interface": true, "energy_eV": {"r2SCAN": 0.0, "HSE06": null}, "electron_barrier_shift_eV": {"r2SCAN": 0.0, "HSE06": null}}, {"relaxed_in": "r2SCAN", "place": "the fifth atomic layer of NiGe", "sort": "in place of Ni", "height_over_the_boundary_A": 2.4, "neighbours": "5 Ge at 2.36 to 2.53 Å and 3 Ni at 2.70 to 2.87 Å", "replaces_atom": 162, "moment_muB": {"r2SCAN": 1.7}, "counts_as_the_interface": true, "energy_eV": {"r2SCAN": 0.13}, "electron_barrier_shift_eV": {"r2SCAN": -0.01}}, {"relaxed_in": "r2SCAN", "place": "the interior of NiGe", "sort": "in place of Ni", "height_over_the_boundary_A": 7.5, "neighbours": "6 Ge at 2.31 to 2.47 Å and 4 Ni at 2.78 to 2.80 Å", "replaces_atom": 234, "counts_as_the_interface": false, "energy_eV": {"r2SCAN": 0.07, "HSE06": null}}, {"relaxed_in": "r2SCAN", "place": "the interior of NiGe", "sort": "in place of Ni", "height_over_the_boundary_A": 7.5, "neighbours": "6 Ge at 2.32 to 2.47 Å and 4 Ni at 2.76 to 2.83 Å", "replaces_atom": 202, "counts_as_the_interface": false, "energy_eV": {"r2SCAN": 0.09}}], "change_in_an_electrons_potential_energy": {"about": "In r²SCAN, with the dopant on that lowest site: the median over the other atoms in slices of 4 Å, against the deep atoms of Ge.", "height_over_the_boundary_A": [-29, -26, -21, -18, -14, -10, -6, -2, 2, 6, 10, 14, 17], "eV": [0.0, 0.0, 0.0, 0.0, 0.0, 0.0, 0.0, 0.0, 0.01, 0.0, 0.0, 0.0, 0.0]}, "why_null": ["For HSE06's segregation energy from NiGe, HSE06's shift, an energy in sites and a shift in sites: a run gave no sound result."], "structures": {"about": "Cartesian positions in Å, both relaxed in r²SCAN. The doped one has the lowest site at the interface, and began from PET-MAD's relaxed structure. Atoms count from 1.", "cell": [[4.013, 8.0261, 0.0], [-8.0261, 8.0261, 0.0], [0.0, 0.0, 61.3944]], "boundary_z": 37.74, "held_atoms": [1, 2, 8, 9, 15, 16, 22, 23, 29, 30, 36, 37, 43, 44, 45, 46, 47, 48, 49, 50, 51, 52, 53, 54, 198, 199, 200, 201, 214, 215, 216, 217, 230, 231, 232, 233, 246, 247, 248, 249, 262, 263, 264, 265], "clean": ["Ge -0.010 2.310 7.882", "Ge -2.016 13.998 9.213", "Ge -6.029 7.983 10.627", "Ge -0.009 12.046 12.042", "Ge -4.022 6.026 13.460", "Ge 1.998 10.033 14.879", "Ge -2.014 4.014 16.298", "Ge -0.009 6.323 7.883", "Ge -6.029 9.985 9.212", "Ge -6.029 11.995 10.627", "Ge -4.022 8.033 12.042", "Ge -4.022 10.040 13.460", "Ge -2.015 6.020 14.878", "Ge -2.014 8.026 16.297", "Ge -0.010 10.336 7.882", "Ge 1.997 5.971 9.213", "Ge 1.997 7.983 10.627", "Ge -4.022 12.046 12.042", "Ge -4.022 14.052 13.460", "Ge -2.015 10.033 14.879", "Ge -2.014 12.040 16.298", "Ge -4.023 6.323 7.883", "Ge 1.997 9.985 9.212", "Ge -2.016 3.969 10.627", "Ge 4.004 8.033 12.042", "Ge -0.009 2.014 13.460", "Ge -2.015 14.046 14.878", "Ge -6.028 8.026 16.297", "Ge -4.023 10.336 7.882", "Ge -2.016 5.972 9.213", "Ge -2.016 7.983 10.627", "Ge -0.009 4.020 12.042", "Ge -0.009 6.026 13.460", "Ge -6.028 10.033 14.879", "Ge 1.999 4.014 16.298", "Ge -4.023 14.349 7.883", "Ge -2.016 9.985 9.213", "Ge -2.016 11.995 10.627", "Ge -0.009 8.033 12.042", "Ge -0.009 10.040 13.460", "Ge 1.998 6.020 14.878", "Ge 1.999 8.026 16.297", "H -0.009 3.816 7.617", "H -0.009 1.657 6.500", "H -0.009 5.671 6.500", "H -0.009 7.829 7.618", "H -0.009 11.842 7.617", "H -0.010 9.683 6.500", "H -4.023 7.829 7.619", "H -4.023 5.671 6.500", "H -4.023 11.842 7.617", "H -4.022 9.683 6.500", "H -4.022 13.697 6.500", "H -4.022 15.855 7.619", "Ge 4.005 8.026 17.717", "Ge -0.008 2.006 19.136", "Ge -2.013 14.047 20.558", "Ge -6.026 8.028 21.979", "Ge -0.006 12.037 23.392", "Ge -4.023 6.017 24.809", "Ge 2.003 10.033 26.246", "Ge -2.017 4.018 27.666", "Ge 4.008 8.020 29.077", "Ge -0.008 4.014 17.718", "Ge -0.007 6.021 19.138", "Ge -6.027 10.032 20.555", "Ge 2.000 4.011 21.974", "Ge -4.019 8.030 23.399", "Ge -4.017 10.037 24.821", "Ge -2.018 6.011 26.226", "Ge -2.010 8.018 27.635", "Ge -0.011 4.024 29.090", "Ge -0.007 8.026 17.716", "Ge -0.007 10.032 19.135", "Ge 2.000 6.021 20.558", "Ge 2.001 8.027 21.979", "Ge -4.018 12.037 23.392", "Ge -4.019 14.041 24.811", "Ge -2.006 10.039 26.237", "Ge -2.008 12.048 27.661", "Ge -0.006 7.999 29.053", "Ge -0.008 12.040 17.718", "Ge -4.020 6.021 19.138", "Ge 1.999 10.032 20.556", "Ge -2.013 4.013 21.973", "Ge 4.007 8.028 23.401", "Ge -0.005 2.011 24.821", "Ge -2.014 14.047 26.232", "Ge -6.029 8.028 27.648", "Ge -0.009 12.045 29.094", "Ge -4.021 8.026 17.716", "Ge -4.020 10.032 19.136", "Ge -2.013 6.022 20.557", "Ge -2.012 8.028 21.979", "Ge -0.007 4.011 23.392", "Ge -0.006 6.014 24.814", "Ge -6.025 10.042 26.243", "Ge 2.004 4.020 27.674", "Ge -4.014 8.033 29.049", "Ge -4.021 12.040 17.718", "Ge -4.020 14.047 19.138", "Ge -2.013 10.031 20.554", "Ge -2.012 12.036 21.973", "Ge -0.005 8.026 23.400", "Ge -0.001 10.035 24.819", "Ge 2.002 6.010 26.231", "Ge 2.007 8.012 27.649", "Ge -4.007 12.050 29.091", "Ge -0.029 2.004 30.486", "Ge -5.980 6.053 31.944", "Ge -6.013 8.086 33.363", "Ge -0.015 12.008 34.835", "Ge -4.318 6.027 36.215", "Ge -1.775 1.861 37.879", "Ge -0.001 6.028 30.527", "Ge -6.032 10.030 31.873", "Ge -6.010 12.011 33.302", "Ge -4.066 8.114 34.875", "Ge -3.799 10.168 36.271", "Ge -2.203 6.168 37.468", "Ge -0.026 9.993 30.462", "Ge 2.022 6.033 31.941", "Ge 2.013 8.049 33.367", "Ge -3.920 12.004 34.624", "Ge -4.042 14.004 36.000", "Ge -1.210 8.295 38.191", "Ge -4.005 6.053 30.491", "Ge 1.957 10.012 31.889", "Ge -2.095 3.999 33.280", "Ge 0.011 0.078 34.796", "Ge 0.062 2.116 36.225", "Ge -2.339 13.780 37.760", "Ge -4.012 10.023 30.482", "Ge -2.023 6.055 31.944", "Ge -2.030 8.030 33.438", "Ge -0.078 3.945 34.606", "Ge -0.122 5.911 36.032", "Ge -5.926 10.801 37.437", "Ge -3.991 14.055 30.525", "Ge -2.008 9.978 31.908", "Ge -1.925 12.002 33.270", "Ge 0.029 8.058 34.825", "Ge 0.100 10.015 36.417", "Ge 1.967 5.280 37.155", "Ni 3.095 8.634 39.692", "Ni -2.247 2.904 40.124", "Ge -6.598 7.987 39.125", "Ge 0.147 2.423 40.828", "Ni -6.157 7.175 42.435", "Ni 0.615 1.540 43.161", "Ge 3.528 7.800 41.950", "Ge -1.731 2.178 43.676", "Ni -3.094 5.468 39.695", "Ni -4.514 8.011 40.343", "Ge -0.934 4.591 39.093", "Ge -2.271 7.292 40.908", "Ni -0.583 3.901 42.495", "Ni -1.793 6.332 43.163", "Ge -2.844 4.540 41.877", "Ge -4.094 7.042 43.650", "Ni -5.825 10.209 39.711", "Ni 1.047 4.676 40.367", "Ge -3.565 9.885 39.184", "Ge -4.652 12.094 40.720", "Ni -2.970 8.851 42.465", "Ni -4.157 11.220 43.079", "Ge -5.332 9.458 41.956", "Ge 1.522 3.786 43.652", "Ni -0.166 7.017 39.842", "Ni -1.299 9.533 40.287", "Ge 2.096 6.549 39.221", "Ge 0.980 8.781 40.874", "Ni 2.642 5.521 42.463", "Ni 1.432 7.948 43.144", "Ge 0.300 6.140 42.010", "Ge -0.908 8.626 43.668", "Ni -2.519 12.136 39.567", "Ni -3.809 14.332 40.331", "Ge -0.286 11.487 39.075", "Ge -5.300 5.755 40.758", "Ni 0.206 10.371 42.417", "Ni -0.932 12.802 43.074", "Ge -2.099 11.117 41.816", "Ge -3.275 13.448 43.619", "Ni -1.884 10.416 37.726", "Ni 3.061 8.699 45.282", "Ni -2.165 3.082 45.933", "Ge -6.627 8.052 44.729", "Ge 0.183 2.424 46.475", "Ni -6.181 7.171 48.081", "Ni 3.070 8.724 50.904", "Ni -2.142 3.105 51.550", "Ni 0.638 1.543 48.737", "Ge -6.627 8.059 50.345", "Ge 3.517 7.818 47.536", "Ge -1.704 2.207 49.292", "Ge 0.184 2.464 52.121", "Ni -6.194 7.193 53.686", "Ni 0.628 1.575 54.348", "Ge 3.508 7.854 53.140", "Ge -1.709 2.236 54.894", "Ni -3.357 5.512 45.270", "Ni -4.542 7.932 45.917", "Ge -1.025 4.827 44.752", "Ge -2.215 7.261 46.469", "Ni -0.576 3.951 48.074", "Ni -3.350 5.516 50.901", "Ni -4.549 7.921 51.549", "Ni -1.767 6.363 48.730", "Ge -1.012 4.848 50.339", "Ge -2.912 4.620 47.529", "Ge -4.103 7.032 49.290", "Ge -2.223 7.279 52.121", "Ni -0.576 3.983 53.686", "Ni -1.780 6.391 54.348", "Ge -2.913 4.644 53.140", "Ge -4.117 7.052 54.894", "Ni -5.758 10.323 45.279", "Ni 1.064 4.686 45.925", "Ge -3.416 9.699 44.712", "Ge -4.613 12.070 46.474", "Ni -2.968 8.778 48.080", "Ni -5.760 10.331 50.900", "Ni 1.063 4.710 51.545", "Ni -4.176 11.183 48.739", "Ge -3.416 9.666 50.344", "Ge -5.306 9.434 47.540", "Ge 1.505 3.814 49.286", "Ge -4.633 12.093 52.121", "Ni -2.984 8.799 53.686", "Ni -4.188 11.206 54.348", "Ge -5.321 9.460 53.140", "Ge 1.501 3.841 54.894", "Ni -0.138 7.110 45.266", "Ni -1.343 9.529 45.934", "Ge 2.203 6.430 44.733", "Ge 0.986 8.853 46.480", "Ni 2.644 5.560 48.079", "Ni -0.140 7.118 50.902", "Ni -1.339 9.524 51.554", "Ni 1.440 7.960 48.741", "Ge 2.201 6.451 50.345", "Ge 0.308 6.215 47.530", "Ge -0.897 8.635 49.294", "Ge 0.986 8.884 52.121", "Ni 2.635 5.588 53.686", "Ni 1.431 7.996 54.348", "Ge 0.297 6.249 53.140", "Ge -0.906 8.657 54.894", "Ni -2.541 11.950 45.259", "Ni -3.741 14.330 45.918", "Ge -0.218 11.276 44.697", "Ge -5.419 5.657 46.475", "Ni 0.235 10.379 48.083", "Ni -2.546 11.936 50.901", "Ni -3.749 14.340 51.548", "Ni -0.966 12.791 48.741", "Ge -0.207 11.271 50.343", "Ge -2.100 11.050 47.533", "Ge -3.305 13.451 49.292", "Ge -5.433 5.674 52.121", "Ni 0.227 10.404 53.686", "Ni -0.977 12.812 54.348", "Ge -2.110 11.065 53.140", "Ge -3.314 13.473 54.894"], "doped": ["Ge -0.010 2.310 7.905", "Ge -2.016 13.998 9.236", "Ge -6.028 7.983 10.649", "Ge -0.008 12.046 12.063", "Ge -4.021 6.026 13.480", "Ge 2.000 10.033 14.898", "Ge -2.013 4.013 16.317", "Ge -0.009 6.323 7.906", "Ge -6.029 9.985 9.235", "Ge -6.028 11.995 10.649", "Ge -4.021 8.033 12.063", "Ge -4.021 10.039 13.481", "Ge -2.014 6.019 14.897", "Ge -2.013 8.025 16.316", "Ge -0.010 10.336 7.905", "Ge 1.997 5.972 9.236", "Ge 1.999 7.983 10.649", "Ge -4.021 12.046 12.063", "Ge -4.021 14.052 13.480", "Ge -2.014 10.033 14.898", "Ge -2.013 12.039 16.317", "Ge -4.023 6.323 7.906", "Ge 1.997 9.985 9.235", "Ge -2.015 3.969 10.649", "Ge 4.005 8.033 12.063", "Ge -0.007 2.013 13.480", "Ge -2.014 14.045 14.897", "Ge -6.026 8.025 16.315", "Ge -4.023 10.336 7.905", "Ge -2.016 5.972 9.236", "Ge -2.015 7.983 10.649", "Ge -0.008 4.020 12.063", "Ge -0.007 6.026 13.480", "Ge -6.027 10.033 14.898", "Ge 2.000 4.013 16.317", "Ge -4.023 14.349 7.906", "Ge -2.016 9.985 9.235", "Ge -2.015 11.995 10.649", "Ge -0.008 8.033 12.063", "Ge -0.007 10.039 13.480", "Ge 1.999 6.019 14.897", "Ge 2.001 8.025 16.315", "H -0.009 3.816 7.640", "H -0.009 1.657 6.523", "H -0.009 5.671 6.523", "H -0.009 7.829 7.641", "H -0.009 11.842 7.640", "H -0.010 9.683 6.523", "H -4.023 7.829 7.642", "H -4.023 5.671 6.523", "H -4.023 11.842 7.640", "H -4.022 9.683 6.523", "H -4.022 13.697 6.523", "H -4.022 15.855 7.642", "Ge 4.007 8.025 17.734", "Ge -0.005 2.005 19.152", "Ge -2.011 14.046 20.574", "Ge -6.024 8.027 21.993", "Ge -0.003 12.036 23.405", "Ge -4.019 6.016 24.822", "Ge 2.007 10.032 26.258", "Ge -2.013 4.016 27.678", "Ge 4.013 8.018 29.086", "Ge -0.006 4.013 17.735", "Ge -0.004 6.020 19.154", "Ge -6.024 10.031 20.570", "Ge 2.003 4.010 21.989", "Ge -4.017 8.028 23.412", "Ge -4.014 10.035 24.834", "Ge -2.014 6.009 26.238", "Ge -2.006 8.016 27.646", "Ge -0.006 4.023 29.100", "Ge -0.005 8.025 17.733", "Ge -0.005 10.031 19.152", "Ge 2.002 6.020 20.574", "Ge 2.003 8.026 21.993", "Ge -4.015 12.035 23.406", "Ge -4.016 14.040 24.823", "Ge -2.003 10.037 26.249", "Ge -2.004 12.046 27.671", "Ge -0.002 7.997 29.062", "Ge -0.006 12.040 17.735", "Ge -4.018 6.020 19.154", "Ge 2.001 10.031 20.571", "Ge -2.010 4.012 21.988", "Ge 4.010 8.027 23.414", "Ge -0.002 2.010 24.834", "Ge -2.011 14.045 26.243", "Ge -6.025 8.026 27.658", "Ge -0.006 12.043 29.104", "Ge -4.019 8.025 17.733", "Ge -4.018 10.031 19.152", "Ge -2.011 6.021 20.573", "Ge -2.010 8.027 21.993", "Ge -0.004 4.010 23.406", "Ge -0.003 6.013 24.826", "Ge -6.022 10.040 26.254", "Ge 2.008 4.018 27.684", "Ge -4.010 8.030 29.057", "Ge -4.019 12.039 17.735", "Ge -4.018 14.046 19.154", "Ge -2.011 10.030 20.570", "Ge -2.010 12.035 21.987", "Ge -0.003 8.025 23.414", "Ge 0.002 10.034 24.831", "Ge 2.006 6.009 26.242", "Ge 2.011 8.010 27.659", "Ge -4.004 12.048 29.101", "Ge -0.022 2.002 30.494", "Ge -5.978 6.053 31.955", "Ge -6.011 8.085 33.377", "Ge -0.010 12.000 34.835", "Ge -4.297 6.015 36.223", "Ge -1.797 1.904 37.906", "Ge 0.003 6.026 30.537", "Ge -6.024 10.027 31.882", "Ge -6.002 12.008 33.309", "Ge -4.060 8.108 34.885", "Ge -3.798 10.164 36.282", "Ge -2.170 6.150 37.463", "Ge -0.021 9.991 30.469", "Ge 2.028 6.031 31.950", "Ge 2.022 8.049 33.373", "Ge -3.911 12.001 34.632", "Ge -4.026 14.003 36.005", "Ge -1.207 8.285 38.202", "Ge -4.003 6.051 30.501", "Ge 1.964 10.011 31.893", "Ge -2.088 3.996 33.285", "Ge 0.014 0.083 34.812", "Ge 0.047 2.119 36.245", "Ge -2.317 13.784 37.763", "Ge -4.008 10.021 30.488", "Ge -2.020 6.053 31.950", "Ge -2.028 8.028 33.441", "Ge -0.070 3.939 34.609", "Ge -0.102 5.913 36.021", "Ge -5.932 10.811 37.446", "Ge -3.987 14.054 30.534", "Ge -2.004 9.976 31.912", "Ge -1.921 11.998 33.274", "Ge 0.032 8.060 34.820", "Ge 0.100 10.005 36.412", "Ge 1.981 5.289 37.156", "Ni 3.116 8.652 39.692", "Co -2.201 2.950 40.114", "Ge -6.582 7.986 39.124", "Ge 0.148 2.449 40.812", "Ni -6.160 7.184 42.447", "Ni 0.622 1.545 43.161", "Ge 3.531 7.808 41.953", "Ge -1.723 2.181 43.680", "Ni -3.153 5.468 39.710", "Ni -4.500 8.013 40.348", "Ge -0.950 4.680 39.187", "Ge -2.265 7.274 40.912", "Ni -0.580 3.902 42.489", "Ni -1.795 6.327 43.161", "Ge -2.842 4.528 41.869", "Ge -4.092 7.043 43.653", "Ni -5.824 10.219 39.720", "Ni 1.081 4.707 40.368", "Ge -3.573 9.900 39.180", "Ge -4.628 12.096 40.726", "Ni -2.964 8.845 42.469", "Ni -4.151 11.221 43.084", "Ge -5.325 9.459 41.959", "Ge 1.523 3.791 43.649", "Ni -0.129 7.043 39.862", "Ni -1.333 9.501 40.301", "Ge 2.114 6.580 39.204", "Ge 1.007 8.829 40.861", "Ni 2.649 5.525 42.464", "Ni 1.437 7.958 43.147", "Ge 0.310 6.151 42.024", "Ge -0.902 8.628 43.669", "Ni -2.488 12.136 39.561", "Ni -3.809 14.342 40.336", "Ge -0.257 11.413 39.118", "Ge -5.323 5.768 40.772", "Ni 0.211 10.374 42.423", "Ni -0.927 12.803 43.079", "Ge -2.099 11.114 41.823", "Ge -3.273 13.451 43.625", "Ni -1.873 10.405 37.735", "Ni 3.066 8.703 45.289", "Ni -2.159 3.083 45.937", "Ge -6.624 8.057 44.734", "Ge 0.189 2.429 46.477", "Ni -6.178 7.172 48.083", "Ni 3.071 8.725 50.904", "Ni -2.140 3.104 51.551", "Ni 0.642 1.544 48.738", "Ge -6.625 8.059 50.347", "Ge 3.520 7.819 47.540", "Ge -1.701 2.208 49.292", "Ge 0.185 2.464 52.121", "Ni -6.194 7.193 53.686", "Ni 0.628 1.575 54.348", "Ge 3.508 7.854 53.140", "Ge -1.709 2.236 54.894", "Ni -3.354 5.514 45.274", "Ni -4.537 7.935 45.920", "Ge -1.021 4.827 44.750", "Ge -2.212 7.262 46.472", "Ni -0.571 3.953 48.077", "Ni -3.347 5.516 50.902", "Ni -4.549 7.921 51.550", "Ni -1.764 6.364 48.733", "Ge -1.010 4.848 50.341", "Ge -2.909 4.621 47.532", "Ge -4.101 7.033 49.292", "Ge -2.223 7.280 52.121", "Ni -0.576 3.983 53.686", "Ni -1.780 6.391 54.348", "Ge -2.913 4.644 53.140", "Ge -4.117 7.052 54.894", "Ni -5.755 10.328 45.278", "Ni 1.068 4.690 45.925", "Ge -3.410 9.699 44.713", "Ge -4.610 12.072 46.475", "Ni -2.966 8.780 48.082", "Ni -5.757 10.331 50.901", "Ni 1.065 4.709 51.548", "Ni -4.173 11.183 48.741", "Ge -3.414 9.666 50.346", "Ge -5.304 9.437 47.540", "Ge 1.509 3.816 49.288", "Ge -4.631 12.094 52.121", "Ni -2.984 8.799 53.686", "Ni -4.188 11.206 54.348", "Ge -5.321 9.460 53.140", "Ge 1.501 3.841 54.894", "Ni -0.136 7.110 45.267", "Ni -1.338 9.529 45.937", "Ge 2.207 6.434 44.731", "Ge 0.989 8.854 46.481", "Ni 2.648 5.562 48.081", "Ni -0.138 7.118 50.902", "Ni -1.337 9.525 51.555", "Ni 1.443 7.961 48.742", "Ge 2.202 6.450 50.347", "Ge 0.311 6.216 47.532", "Ge -0.894 8.636 49.295", "Ge 0.987 8.884 52.122", "Ni 2.635 5.588 53.686", "Ni 1.431 7.996 54.348", "Ge 0.297 6.249 53.140", "Ge -0.906 8.657 54.894", "Ni -2.536 11.951 45.262", "Ni -3.739 14.332 45.920", "Ge -0.213 11.277 44.702", "Ge -5.416 5.660 46.477", "Ni 0.238 10.380 48.085", "Ni -2.545 11.936 50.902", "Ni -3.747 14.341 51.549", "Ni -0.964 12.791 48.743", "Ge -0.205 11.270 50.345", "Ge -2.098 11.051 47.535", "Ge -3.302 13.452 49.293", "Ge -5.432 5.674 52.122", "Ni 0.227 10.404 53.686", "Ni -0.977 12.812 54.348", "Ge -2.110 11.065 53.140", "Ge -3.314 13.473 54.894"]}, "notes_on_the_results": {"warnings": ["In r²SCAN the Fermi level of the clean and doped cells lies at or past a band edge of Ge. Carriers then limit the shift, which depends on the method's gap and the slab's thickness.", "In HSE06 the Fermi level of the clean cell lies at or past a band edge of Ge. Carriers then limit the shift, which depends on the method's gap and the slab's thickness."]}, "run_times": ["r²SCAN relaxation in our DFT code (265 atoms): 933 s on 32 vCPUs (AMD EPYC).", "search of the dopant's sites with the learned potential PET-MAD (265 atoms): 1,449 s on 16 vCPUs (AMD EPYC).", "run in our DFT code that needed a larger machine, 25 runs (265 to 266 atoms): 780 to 3,017 s each on 60 vCPUs (AMD EPYC, Intel Xeon).", "r²SCAN relaxation in our DFT code, 23 runs (265 to 266 atoms): 1,205 to 3,362 s each on 60 vCPUs (AMD EPYC, Intel Xeon).", "r²SCAN single point in our DFT code, 8 runs (2 to 265 atoms): 5 to 616 s each on 16 vCPUs (AMD EPYC).", "r²SCAN single point in our DFT code, 3 runs (265 atoms): 1,036 to 1,503 s each on 60 vCPUs (Intel Xeon).", "r²SCAN single point in our DFT code, 7 runs (265 atoms): 443 to 955 s each on 32 vCPUs (AMD EPYC, Intel Xeon).", "HSE06 single point in our DFT code, 6 runs (265 atoms): 844 to 1,777 s each on 60 vCPUs (Intel Xeon).", "r²SCAN band edges of a bulk crystal in our DFT code, 2 runs (2 atoms): 6 to 7 s each on 16 vCPUs (AMD EPYC).", "HSE06 band edges of a bulk crystal in our DFT code (2 atoms): 9 s on 16 vCPUs (AMD EPYC)."]}